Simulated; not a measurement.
{"formula": "C6H10S", "space_group": "C2/c", "property": "refractive index and optical absorption", "method": {"name": "r²SCAN+rVV10 by independent particles, moved to HSE06's gap, without excitons, local fields, phonons or spin–orbit coupling", "program": "dft", "known_error": "In our tests on three crystals of molecules or rare-gas atoms the refractive index was 6 to 9% too high, partly because their relaxed cells are denser than the measured ones."}, "notes": ["Local fields, which are strong in a molecule or a molecular ion, would lower the index most along its bonds, and can halve the birefringence.", "The onsets rest on HSE06's gap, which is too narrow in such crystals, and leave out excitons, which lower a real edge and so take back much of that error, or reverse it. In our two tests, that gap lay 0.3 and 0.4 eV above the measured edge of absorption.", "The remaining notes are on the crystal's structure and ground state.", "In a crystal of molecules, the gap in r²SCAN+rVV10 was typically 35 to 45% narrower than by G₀W₀ in our tests."], "values": {"refractive_index_at_long_wavelengths": 1.72, "electronic_permittivity": 2.95, "refractive_index_at_589_nm": 1.75, "refractive_index_at_589_nm_by_polarisation": {"at 31° from c": 1.64, "at 18° from a": 1.68, "along b": 1.92}, "birefringence_at_long_wavelengths": 0.25, "birefringence_at_589_nm": 0.283, "abbe_number": 30, "onset_of_direct_absorption_at_1_per_μm_eV": 4.8, "onset_above_band_gap_eV": 0.08, "onset_of_direct_absorption_at_10_per_μm_eV": 4.94, "direct_absorption_at_589_nm_per_μm": 0, "efficiency_of_an_ideal_solar_cell_0.5_μm_thick_by_direct_absorption_percent": 0.0}, "structure": {"cell": {"a": 11.016, "b": 10.119, "c": 5.909, "beta": 102.84}, "sites": [["C", "8f", 0.0639, 0.2184, 0.0701], ["C", "8f", 0.1746, 0.2883, 0.2074], ["C", "8f", 0.1794, 0.4175, 0.2511], ["H", "8f", 0.0094, 0.2872, 0.5115], ["H", "8f", 0.0881, 0.1556, 0.9361], ["H", "8f", 0.1009, 0.4815, 0.1815], ["H", "8f", 0.2541, 0.2261, 0.2808], ["H", "8f", 0.238, 0.037, 0.6438], ["S", "4e", 0, 0.1026, 0.25]], "relaxed_in": "r²SCAN+rVV10", "starting_structure": "a measured one from the Crystallography Open Database"}, "ground_state": {"method": "r²SCAN+rVV10", "program": "dft", "energy_above_hull_meV_per_atom": 170, "magnetic_order": "none"}, "notes_on_the_results": {"notes": ["Every transition is moved up by 0.94 eV, which makes the least direct gap 4.80 eV, as in HSE06. The band gap in HSE06 is 4.72 eV, and without phonons nothing is absorbed between the two.", "The transition across r²SCAN+rVV10's least direct gap, at Γ, is allowed: its Kane energy 2|p|²/m is 1.15 eV, as a mean over polarisations. That is summed over the 2 transitions within about 0.03 eV of the lowest.", "Some polarisation reaches 1 per μm at 4.80 eV, and at 4.93 eV all of them do, a spread of 0.14 eV. The first polarisation lies along b and the last at 3° from c, 90° apart.", "Up to 12 eV, the mean ε₂, smoothed by 0.1 eV, has peaks of 2.7 at 6.5 eV, 2.1 at 8.8 eV and 2.9 at 10.9 eV.", "The remaining notes are on the crystal's structure and ground state.", "Its volume ends 7% smaller than in the measured structure from which it began. The calculation leaves out thermal and zero-point expansion."]}, "run_times": {"this_property": ["HSE06 single point with band energies (34 atoms, 24 k-points, bands at 4 k-points): 15 s on 16 vCPUs (AMD EPYC).", "r²SCAN+rVV10 single point with independent-particle optics (34 atoms, 60 k-points, 120 bands, k·p interpolation between the k-points): 19 s on 16 vCPUs (Intel Xeon).", "r²SCAN+rVV10 single point with independent-particle optics (34 atoms, 60 k-points, 1 k-point for the optics, 51 empty bands): 13 s on 16 vCPUs (AMD EPYC).", "Together these used 13 vCPU-minutes."]}}